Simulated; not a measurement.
{"formula": "SrGe2", "space_group": "P-3m1", "property": "relaxed structure and ground state", "method": {"name": "SCAN", "program": "VASP 6.6.1", "in_general": "The crystal is relaxed with density functional theory in VASP, a plane-wave PAW code, using SCAN, a meta-GGA functional, with spin. DFT starts from a learned potential's guess (PET-MAD or PET-OMat) where that lies near the starting structure, and from the starting structure too where the guess goes far. A few collinear magnetic orders are tried wherever a moment survives, and the relaxation keeps the starting symmetry unless such an order lowers it. All this is at 0 K, for perfectly ordered crystals, without zero-point energy, spin–orbit coupling, a Hubbard U or long-range dispersion forces. VASP gives the energies, forces and stresses, and our own optimiser moves the atoms and the cell, with the stress corrected for the finite cutoff."}, "values": {"volume_Å3_per_atom": 25.04, "density_g_per_cm3": 5.15, "formation_energy_eV_per_atom": -0.552, "band_gap_eV": 0.0, "magnetic_order": "none"}, "structure": {"cell": {"a": 4.113, "c": 5.128}, "sites": [["Sr", "1a", 0, 0, 0], ["Ge", "2d", "1/3", "2/3", 0.404]], "relaxed_in": "SCAN", "starting_structure": "a measured one from the Crystallography Open Database", "before_relaxation": {"space_group": "P-3m1", "cell": {"a": 4.104, "c": 5.165}, "sites": [["Sr", "1a", 0, 0, 0], ["Ge", "2d", "1/3", "2/3", 0.406]]}}, "measured": ["Measured at an unlisted temperature: a = 4.104 Å and c = 5.165 Å (Zeitschrift für Naturforschung B 34, 524, 1979; COD 7221212). That crystal was made under high pressure. The relaxed volume is 0.3% smaller. In the measured cell, the relaxed fractional coordinates put every atom within 0.01 Å of its measured place."], "notes_on_the_results": {"notes": ["Relaxed SrGe₂: space group P-3m1, 3 atoms in the primitive cell, 25.04 Å³ per atom, 5.15 g/cm³", "Neighbours: Sr has 6 Ge at 3.15 Å [octahedron, angles 81 to 99°]. Ge has 3 Ge at 2.57 Å and 3 Sr at 3.15 Å.", "Formation energy: −0.552 eV per atom, from fcc Sr (space group Fm-3m, ferromagnetic in SCAN, unlike the real metal) and Ge (space group Fd-3m).", "Magnetism: no moments survive from a start with parallel spins.", "Band gap (SCAN): none, as the valence and conduction bands overlap, by at least 0.40 eV. The density of states at the Fermi level, averaged over about 0.1 eV, is 0.11 per eV per atom."]}, "run_times": {"this_calculation": ["VASP, SCAN single point (3 atoms, 72 k-points, spin-polarised, light settings): 1.7 min on 4 vCPUs (AMD EPYC).", "The learned potential PET-OMat, finite-difference Hessian to precondition DFT's relaxation, 3 runs (3 atoms): 8 to 9 s each on 4 vCPUs (Intel Xeon), summing to 26 s.", "VASP, SCAN relaxation, 2 runs (3 atoms): 7.2 min (288 k-points, 4 steps) and 9.0 min (144 k-points, 6 steps) on 4 vCPUs (AMD EPYC).", "VASP, SCAN relaxation (3 atoms, 1,764 k-points, 4 steps): 5.9 min on 16 vCPUs (AMD EPYC).", "VASP, SCAN single point with band energies (3 atoms, 800 k-points, bands at 897 k-points): 11 min on 16 vCPUs (Intel Xeon).", "Together these used 5.7 vCPU-hours."]}}